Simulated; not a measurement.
{"formula": "Sr2CoN2", "space_group": "I4/mmm", "property": "infrared spectrum", "method": {"name": "r²SCAN, from the harmonic vibrations at Γ and the Born charges, with those charges from Berry phases, and with the electronic permittivity in HSE06", "program": "dft", "known_error": "In our tests of r²SCAN on 200 measured infrared and Raman lines of 41 crystals, half of the frequencies were within 1.6% and nine in ten within 7%, soft ones worst, but no intensity was compared with a measurement; none of those tests was on a magnet."}, "notes": ["In our tests HSE06's electronic permittivity was 5% below the measured one in MnO, and 7 to 25% below PBEsol+U's in four oxides.", "By symmetry, the optical modes are 2A1g + 2Eg, seen in Raman spectra alone; and 2A2u + 2Eu, seen in infrared spectra alone.", "Only a few kinds of bond are examined in naming a mode's motion, so it may also stretch others.", "The magnetic order has less symmetry than the atoms, and the modes are averaged over its domains, so any splitting that it causes is left out.", "The lines are at their harmonic, transverse frequencies. Stability away from Γ wasn't calculated. Intensities are areas, averaged over directions and for a mole of the formula as it's written. A relative one has the largest as 100, and is null where symmetry forbids the line. Brackets give the direction of the field that is absorbed. Only the main shares of the kinetic energy are given.", "The remaining notes are on the crystal's structure and ground state.", "r²SCAN can choose the wrong magnetic order, or give one to a crystal that really has none."], "caution": "The crystal's structure or ground state is in some doubt; see the notes after the results.", "structure": {"cell": {"a": 3.829, "c": 12.648}, "sites": [["Sr", "4e", 0, 0, 0.3484], ["Co", "2a", 0, 0, 0], ["N", "4e", 0, 0, 0.1402]], "relaxed_in": "r²SCAN", "starting_structure": "a calculated one from the Materials Project"}, "values": {"infrared_active_lines": 4, "strongest_line_cm-1": 707, "its_intensity_km_per_mol": 1940, "total_intensity_km_per_mol": 3930, "highest_polar_longitudinal_frequency_cm-1": 820, "lines": [{"frequency_cm-1": 113, "symmetry": "Eg", "relative_intensity": null, "raman_active": true, "kinetic_energy": "Sr 95%"}, {"frequency_cm-1": 159, "symmetry": "Eu (⊥ c)", "relative_intensity": 26, "raman_active": false, "kinetic_energy": "Co 64%, Sr 31%", "motion": "shifts CoN₂ groups"}, {"frequency_cm-1": 170, "symmetry": "A1g", "relative_intensity": null, "raman_active": true, "kinetic_energy": "Sr 100%"}, {"frequency_cm-1": 188, "symmetry": "A2u (∥ c)", "relative_intensity": 22, "raman_active": false, "kinetic_energy": "Co 46%, Sr 33%, N 21%", "motion": "shifts CoN₂ groups"}, {"frequency_cm-1": 230, "symmetry": "Eg", "relative_intensity": null, "raman_active": true, "kinetic_energy": "N 95%", "motion": "turns CoN₂ groups"}, {"frequency_cm-1": 255, "symmetry": "Eu (⊥ c)", "relative_intensity": 54, "raman_active": false, "kinetic_energy": "N 84%", "motion": "bends CoN₂ groups"}, {"frequency_cm-1": 707, "symmetry": "A2u (∥ c)", "relative_intensity": 100, "raman_active": false, "kinetic_energy": "N 69%, Co 31%", "motion": "stretches Co–N antisymmetrically"}, {"frequency_cm-1": 735, "symmetry": "A1g", "relative_intensity": null, "raman_active": true, "kinetic_energy": "N 100%", "motion": "stretches Co–N symmetrically"}]}, "ground_state": {"method": "r²SCAN", "program": "dft", "energy_above_hull_meV_per_atom": 0, "magnetic_order": "antiferromagnetic"}, "notes_on_the_results": {"notes": ["The Born charges, as means over directions and each element's atoms, are 2.60 for Sr, 0.18 for Co and −2.69 for N. A line's dipole needn't follow from the mean Born charges, since their principal values run from −1.03 to 2.61 for Co and from −3.89 to −2.10 for N.", "The remaining notes are on the crystal's structure and ground state.", "Without a U, the gap in r²SCAN of a compound with moments on an open d shell can be several times too narrow."]}, "run_times": {"this_property": ["r²SCAN finite-difference Γ-point phonons with their ground state (10 atoms, 225 k-points, spin-polarised): 2.3 min on 16 vCPUs (AMD EPYC).", "r²SCAN single point with Berry-phase polarisation, 11 runs (10 atoms, 500 k-points, spin-polarised): 14 to 68 s each on 16 vCPUs (AMD EPYC), summing to 8.0 min.", "HSE06 single point (10 atoms, 60 k-points, spin-polarised): 22 s on 16 vCPUs (AMD EPYC).", "HSE06 DFPT permittivity and Born charges with their ground state (10 atoms, 60 k-points, further k-points of its own for the field's response, spin-polarised): 3.0 min on 32 vCPUs (AMD EPYC).", "Together these used 4.4 vCPU-hours."]}}